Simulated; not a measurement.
{"formula": "Ca2YTaN4", "space_group": "P2/m", "property": "spin–orbit splittings at the band edges", "method": {"name": "r²SCAN with spin–orbit coupling", "program": "dft", "known_error": "In our tests on 11 semiconductors with no atom heavier than tellurium, r²SCAN's split-off energies were typically 5% under the measured ones (in Carrier and Wei, arXiv:cond-mat/0403409), while its gaps are usually too narrow, and its spin splittings have had only one test against measurement (Sakano et al., arXiv:1205.3005)."}, "notes": ["The bands, and so the gap, were made self-consistent with spin–orbit coupling, with no atom moved.", "The crystal has an inversion, which with time reversal keeps every level twofold, so no band's spins are split."], "caution": "The crystal's structure or ground state is in some doubt; see the notes after the results.", "structure": {"cell": {"a": 5.795, "b": 3.307, "c": 5.896, "beta": 108.96}, "sites": [["Ca", "1a", 0, 0, 0], ["Ca", "1e", 0.5, 0.5, 0], ["Y", "1f", 0, 0.5, 0.5], ["Ta", "1g", 0.5, 0, 0.5], ["N", "2m", 0.27, 0, 0.7143], ["N", "2n", 0.2816, 0.5, 0.2865]], "relaxed_in": "r²SCAN", "starting_structure": "a calculated one from the Alexandria database"}, "values": {"r²SCAN_gap_without_the_coupling_eV": 0.26, "r²SCAN_gap_with_the_coupling_eV": 0.26, "valence_top_at": "Γ", "conduction_bottom_at": "Γ", "valence_spin_splitting_meV": 0, "valence_spin_splitting_coefficient_α_eV_Å": 0, "conduction_spin_splitting_meV": 0, "conduction_spin_splitting_coefficient_α_eV_Å": 0}, "ground_state": {"method": "r²SCAN", "program": "dft", "energy_above_hull_meV_per_atom": 60, "magnetic_order": "none"}, "notes_on_the_results": {"notes": ["Without the coupling, neither edge is a threefold level that lies clear of the other bands, so no split-off energy is given.", "The remaining notes are on the crystal's structure and ground state.", "In r²SCAN, a gap as narrow as this crystal's is often half the real one, or less."]}, "run_times": {"this_property": ["r²SCAN+SOC single point with band energies (8 atoms, 140 k-points, with a search for the band edges over many further k-points): 8 s on 16 vCPUs (AMD EPYC)."]}}